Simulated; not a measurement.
{"material": "amorphous La₀.₇Al₀.₃O₁.₅ on SiGe₃", "family": "amorphous insulators on silicon, germanium and other cubic channels", "design": {"channel": "SiGe3", "host": "La", "guest": "Al", "share": 0.3, "nitrogen": 0}, "what": "one periodic stack of amorphous La₀.₇Al₀.₃O₁.₅ and SiGe₃(001), with two interfaces", "formula": "Al14La32Ge64O85Si24", "method": "A stack is periodic, with two abrupt interfaces on SiGe₃(001), and has no native oxide, interlayer, hydrogen or fixed charge. The insulator has just enough extra anions to take the electrons of the faces' cut bonds. The channel is an unstrained, ordered cell of eight atoms, and not a random alloy. The insulator was melted and quenched between the faces by the learned potential PET-MAD, with every mass set to 25 u, under restraints that keep the channel whole, its back bonds free of anions, the anions apart and the film unpolarised. Then r²SCAN relaxed it for up to about eight steps at one k-point, with the channel's inner planes held, and lined up the two sides by the potentials at their atoms. The insulator's edges are medians over 6 cells of the glass alone, which PET-MAD quenched and r²SCAN relaxed. They are from PBE0 with 1/ε∞ of exact exchange, in one snapshot of PET-MAD's zero-point and 300 K vibrations. The channel's edges are HSE06's at r²SCAN's lattice, with the valence edge raised as spin–orbit coupling raises r²SCAN's. The code is our DFT code, but for the channel's lattice and spin–orbit shift and the glass's ε∞, which are VASP's.", "check_against_measurements": {"summary": "This method failed its check, against internal photoemission from one group on 12 channels and photoemission from seven groups on silicon. Between channels, a change in the insulator's conduction edge over the channel's valence edge was 0.68 eV off (root mean square), where 0.5 was allowed and predicting no change gives 0.70. A change of insulator was 0.69 eV off for electrons, against 0.64, and 0.87 for holes, against 0.92. Without silica, both were about twice as far off as predicting no change. Against internal photoemission, the conduction edges of insulators other than silica lay 0.5 eV too low on silicon, on average, and 0.5 eV too high on germanium. Barriers for holes were 0.7 eV too high on average, and Al₂O₃'s and HfO₂'s on silicon 0.9 to 2.3 eV too high. Nine of the alloy channels weren't compared, SiGe among them. The channel's gap, which the barrier for electrons subtracts, is unchecked, as are the density, the permittivity and the bonds.", "properties": {}}, "caveats": ["The potential feels no long-range field, and it sets where the ions near the interface end up, and so the interface's dipole. Melting eight pairs again in r²SCAN moved their mean barriers by up to 0.7 eV, and the standard errors leave that out.", "A stack has a gap if r²SCAN gives it over 0.3 eV at its one k-point. The others are averaged in, and the mean is unsound if they are the majority.", "By our own rule, a cell is partly crystallised if its cations' strongest Bragg peak is over half a perfect crystal's. Glassy ones have 0.15 to 0.4 of it, and some lie between.", "The hybrid's gaps of these glasses can miss those of real films by about 2 eV either way. Silica's is 9.9 eV against a measured 8.9 (Afanas'ev and Stesmans, 2000)."], "this_stack": {"electron_barrier_ev": 2.364, "hole_barrier_ev": 2.325, "r2scan_gap_at_one_k_point_ev": 1.178}, "mean_of_all_stacks": {"electron_barrier_ev": 2.613, "hole_barrier_ev": 2.075, "percent_with_a_gap": 80.0}, "partly_crystallised": false, "strongest_bragg_peak_of_the_cations": 0.187, "mean_atom_of_the_channel_faces": {"bonds_to_insulator_anions": 2.0, "bonds_to_insulator_cations": 0.0, "bonds_along_the_face": 0.0, "share_with_under_four_bonds": 0.0}, "largest_force_left_ev_angstrom": 0.155, "quench_ps": 13.8, "structure_from_learned_potential": {"lattice_angstrom": [[11.229, 0.0, 0.0], [0.0, 11.229, 0.0], [0.0, 0.0, 32.487]], "sites_fractional": [["Ge", 0.0223, 0.0322, 0.4283], ["Ge", 0.2395, 0.2309, 0.4302], ["Ge", 0.0411, 0.5131, 0.4347], ["Ge", 0.2322, 0.7553, 0.4274], ["Ge", 0.539, 0.0037, 0.4408], ["Ge", 0.7258, 0.2412, 0.4328], ["Ge", 0.5148, 0.5244, 0.4325], ["Ge", 0.7451, 0.7329, 0.4295], ["Ge", 0.3848, 0.1088, 0.3933], ["Ge", 0.372, 0.6298, 0.3886], ["Ge", 0.8718, 0.1357, 0.3888], ["Ge", 0.8827, 0.6099, 0.3909], ["Si", 0.1383, 0.3773, 0.3872], ["Si", 0.1227, 0.8879, 0.3848], ["Si", 0.6197, 0.3787, 0.389], ["Si", 0.6407, 0.882, 0.3891], ["Si", 0.255, 0.0012, 0.3457], ["Si", 0.2543, 0.5022, 0.3453], ["Si", 0.7551, 0.0048, 0.346], ["Si", 0.7495, 0.4957, 0.347], ["Ge", 0.0027, 0.2582, 0.3463], ["Ge", 0.9983, 0.7501, 0.3469], ["Ge", 0.4974, 0.2486, 0.3479], ["Ge", 0.5049, 0.7577, 0.3476], ["Ge", 0.1264, 0.1236, 0.3024], ["Ge", 0.3736, 0.3764, 0.3024], ["Ge", 0.1264, 0.6236, 0.3024], ["Ge", 0.3736, 0.8764, 0.3024], ["Ge", 0.6264, 0.1236, 0.3024], ["Ge", 0.8736, 0.3764, 0.3024], ["Ge", 0.6264, 0.6236, 0.3024], ["Ge", 0.8736, 0.8764, 0.3024], ["Ge", 0.0014, 0.9986, 0.2583], ["Ge", 0.2486, 0.2514, 0.2583], ["Ge", 0.0014, 0.4986, 0.2583], ["Ge", 0.2486, 0.7514, 0.2583], ["Ge", 0.5014, 0.9986, 0.2583], ["Ge", 0.7486, 0.2514, 0.2583], ["Ge", 0.5014, 0.4986, 0.2583], ["Ge", 0.7486, 0.7514, 0.2583], ["Ge", 0.3736, 0.1236, 0.2151], ["Ge", 0.3736, 0.6236, 0.2151], ["Ge", 0.8736, 0.1236, 0.2151], ["Ge", 0.8736, 0.6236, 0.2151], ["Si", 0.1264, 0.3764, 0.2151], ["Si", 0.1264, 0.8764, 0.2151], ["Si", 0.6264, 0.3764, 0.2151], ["Si", 0.6264, 0.8764, 0.2151], ["Si", 0.2486, 0.9986, 0.1728], ["Si", 0.2486, 0.4986, 0.1728], ["Si", 0.7486, 0.9986, 0.1728], ["Si", 0.7486, 0.4986, 0.1728], ["Ge", 0.0014, 0.2514, 0.1728], ["Ge", 0.0014, 0.7514, 0.1728], ["Ge", 0.5014, 0.2514, 0.1728], ["Ge", 0.5014, 0.7514, 0.1728], ["Ge", 0.1264, 0.1236, 0.1296], ["Ge", 0.3736, 0.3764, 0.1296], ["Ge", 0.1264, 0.6236, 0.1296], ["Ge", 0.3736, 0.8764, 0.1296], ["Ge", 0.6264, 0.1236, 0.1296], ["Ge", 0.8736, 0.3764, 0.1296], ["Ge", 0.6264, 0.6236, 0.1296], ["Ge", 0.8736, 0.8764, 0.1296], ["Ge", 0.0016, 0.9972, 0.0839], ["Ge", 0.2511, 0.2503, 0.0845], ["Ge", 0.9993, 0.5009, 0.0871], ["Ge", 0.2489, 0.7518, 0.0865], ["Ge", 0.5007, 0.9955, 0.0851], ["Ge", 0.7529, 0.2457, 0.0851], ["Ge", 0.5027, 0.4965, 0.0838], ["Ge", 0.7465, 0.7513, 0.0827], ["Ge", 0.3617, 0.1066, 0.0419], ["Ge", 0.3662, 0.6213, 0.043], ["Ge", 0.8752, 0.1192, 0.0393], ["Ge", 0.8718, 0.6159, 0.0415], ["Si", 0.1277, 0.3839, 0.0453], ["Si", 0.131, 0.8754, 0.0422], ["Si", 0.6267, 0.3644, 0.0418], ["Si", 0.6213, 0.8762, 0.0386], ["Si", 0.2547, 0.9771, 0.9937], ["Si", 0.2234, 0.5202, 0.0008], ["Si", 0.7281, 0.0172, 0.9977], ["Si", 0.7782, 0.4593, 0.0026], ["Ge", 0.0004, 0.2688, 0.0021], ["Ge", 0.0231, 0.7288, 0.003], ["Ge", 0.5116, 0.2103, 0.0024], ["Ge", 0.4629, 0.7689, 0.999], ["O", 0.9113, 0.9498, 0.5943], ["O", 0.9888, 0.9794, 0.8272], ["O", 0.601, 0.0518, 0.6181], ["O", 0.1331, 0.6232, 0.9817], ["Al", 0.3844, 0.0666, 0.8229], ["O", 0.437, 0.1184, 0.54], ["O", 0.8748, 0.8367, 0.8832], ["O", 0.1476, 0.9768, 0.7578], ["O", 0.127, 0.6461, 0.449], ["O", 0.6063, 0.59, 0.89], ["O", 0.2462, 0.0139, 0.843], ["La", 0.3028, 0.0374, 0.7126], ["La", 0.5709, 0.4741, 0.7288], ["O", 0.6308, 0.1157, 0.9806], ["La", 0.7211, 0.3931, 0.6138], ["O", 0.3293, 0.1536, 0.7805], ["Al", 0.5608, 0.6183, 0.6359], ["La", 0.2345, 0.472, 0.619], ["O", 0.6297, 0.6211, 0.5868], ["Al", 0.93, 0.6979, 0.8629], ["O", 0.5842, 0.4757, 0.6569], ["La", 0.0582, 0.5024, 0.8014], ["O", 0.8819, 0.5738, 0.8932], ["O", 0.9477, 0.7992, 0.6685], ["Al", 0.7253, 0.6276, 0.793], ["O", 0.1932, 0.0389, 0.9553], ["O", 0.0857, 0.6938, 0.8566], ["O", 0.2884, 0.2901, 0.4775], ["O", 0.6697, 0.276, 0.5504], ["O", 0.9637, 0.1662, 0.7436], ["O", 0.1654, 0.0809, 0.5771], ["O", 0.0441, 0.4554, 0.4846], ["O", 0.6131, 0.6477, 0.4434], ["O", 0.9335, 0.6961, 0.5697], ["O", 0.4475, 0.254, 0.9551], ["O", 0.7858, 0.9626, 0.9562], ["O", 0.6595, 0.2722, 0.7256], ["La", 0.8089, 0.2815, 0.7783], ["La", 0.1044, 0.1483, 0.8056], ["La", 0.653, 0.1354, 0.8936], ["O", 0.9462, 0.3387, 0.8258], ["La", 0.9256, 0.6063, 0.6998], ["O", 0.6765, 0.4765, 0.7977], ["O", 0.1268, 0.516, 0.6811], ["Al", 0.7449, 0.5858, 0.9153], ["O", 0.1693, 0.3475, 0.7745], ["O", 0.8748, 0.5343, 0.6322], ["O", 0.3866, 0.4375, 0.8872], ["O", 0.4837, 0.5009, 0.4849], ["La", 0.9436, 0.3412, 0.8963], ["La", 0.9519, 0.1443, 0.6028], ["O", 0.6182, 0.746, 0.8028], ["O", 0.8108, 0.2241, 0.6459], ["O", 0.8811, 0.3701, 0.9856], ["O", 0.6986, 0.8598, 0.5535], ["La", 0.5199, 0.3813, 0.8375], ["La", 0.4561, 0.3211, 0.5211], ["La", 0.586, 0.7097, 0.5198], ["Al", 0.3109, 0.2968, 0.7583], ["Al", 0.9369, 0.5437, 0.5805], ["Al", 0.5759, 0.7363, 0.9103], ["La", 0.2594, 0.6718, 0.7067], ["O", 0.7347, 0.6372, 0.738], ["O", 0.1238, 0.6743, 0.7611], ["O", 0.8615, 0.6756, 0.8147], ["Al", 0.4613, 0.9988, 0.6343], ["O", 0.39, 0.8908, 0.6029], ["O", 0.0697, 0.2597, 0.954], ["O", 0.3584, 0.7239, 0.8441], ["O", 0.9516, 0.9697, 0.4697], ["Al", 0.2067, 0.1428, 0.6249], ["O", 0.834, 0.453, 0.5542], ["O", 0.1356, 0.2838, 0.6258], ["O", 0.5627, 0.8543, 0.8772], ["O", 0.2084, 0.6879, 0.6021], ["O", 0.5171, 0.9313, 0.4888], ["Al", 0.8355, 0.829, 0.9353], ["La", 0.6251, 0.0573, 0.5458], ["La", 0.9892, 0.9663, 0.7153], ["O", 0.4073, 0.6366, 0.6351], ["O", 0.3043, 0.3876, 0.5584], ["La", 0.6823, 0.1099, 0.6878], ["O", 0.2774, 0.8143, 0.4744], ["La", 0.9131, 0.8614, 0.5241], ["O", 0.9392, 0.4391, 0.7425], ["O", 0.4533, 0.6558, 0.7288], ["O", 0.7721, 0.9574, 0.7366], ["O", 0.972, 0.7955, 0.9575], ["La", 0.0725, 0.3118, 0.7021], ["O", 0.779, 0.7588, 0.4811], ["O", 0.782, 0.3289, 0.4725], ["O", 0.0985, 0.0723, 0.6612], ["O", 0.7301, 0.12, 0.8244], ["O", 0.3473, 0.1045, 0.6418], ["O", 0.1019, 0.1928, 0.8761], ["La", 0.5918, 0.805, 0.7273], ["O", 0.4651, 0.1691, 0.8542], ["La", 0.1849, 0.658, 0.5257], ["O", 0.3841, 0.72, 0.5453], ["La", 0.1222, 0.3123, 0.527], ["O", 0.8638, 0.1495, 0.9034], ["La", 0.7808, 0.7808, 0.6143], ["O", 0.3575, 0.8795, 0.9821], ["O", 0.4984, 0.9735, 0.6885], ["La", 0.3046, 0.9608, 0.5286], ["La", 0.245, 0.6008, 0.8956], ["O", 0.4765, 0.6947, 0.9502], ["O", 0.64, 0.3343, 0.8955], ["O", 0.0813, 0.4902, 0.5703], ["O", 0.2716, 0.2536, 0.708], ["Al", 0.8058, 0.3234, 0.5252], ["La", 0.253, 0.2722, 0.9146], ["O", 0.6354, 0.7337, 0.662], ["La", 0.189, 0.8353, 0.8122], ["O", 0.4262, 0.3916, 0.7711], ["Al", 0.4904, 0.8065, 0.8309], ["O", 0.2884, 0.4627, 0.9613], ["O", 0.446, 0.9322, 0.8009], ["La", 0.0218, 0.0268, 0.9031], ["O", 0.9251, 0.229, 0.5395], ["O", 0.6273, 0.1336, 0.4597], ["O", 0.1362, 0.4429, 0.8816], ["O", 0.2169, 0.855, 0.6828], ["O", 0.1279, 0.1329, 0.4531], ["O", 0.7175, 0.7313, 0.9368], ["Al", 0.3583, 0.7386, 0.5982], ["O", 0.1285, 0.8442, 0.5429], ["La", 0.511, 0.4509, 0.9428], ["La", 0.1021, 0.8614, 0.6186], ["La", 0.7935, 0.9356, 0.8139], ["O", 0.7169, 0.5054, 0.9605]]}, "structure_after_r2scan": {"lattice_angstrom": [[11.229, 0.0, 0.0], [0.0, 11.229, 0.0], [0.0, 0.0, 32.487]], "sites_fractional": [["Ge", 0.0191, 0.0297, 0.4266], ["Ge", 0.2368, 0.2294, 0.4292], ["Ge", 0.0409, 0.5125, 0.4333], ["Ge", 0.2311, 0.7537, 0.4266], ["Ge", 0.5381, 0.0058, 0.4392], ["Ge", 0.7258, 0.241, 0.4314], ["Ge", 0.5169, 0.5235, 0.4308], ["Ge", 0.7429, 0.732, 0.4287], ["Ge", 0.3829, 0.1084, 0.3931], ["Ge", 0.3708, 0.6283, 0.3883], ["Ge", 0.8711, 0.1351, 0.3877], ["Ge", 0.8808, 0.6093, 0.3909], ["Si", 0.1381, 0.3773, 0.3866], ["Si", 0.1226, 0.886, 0.3843], ["Si", 0.6208, 0.3779, 0.3882], ["Si", 0.6408, 0.8822, 0.3888], ["Si", 0.2541, 0.0004, 0.3451], ["Si", 0.254, 0.5018, 0.3445], ["Si", 0.7545, 0.0042, 0.345], ["Si", 0.75, 0.4959, 0.3462], ["Ge", 0.0026, 0.2582, 0.3455], ["Ge", 0.9975, 0.7489, 0.3465], ["Ge", 0.4969, 0.2478, 0.3473], ["Ge", 0.5045, 0.757, 0.3472], ["Ge", 0.1264, 0.1236, 0.3024], ["Ge", 0.3736, 0.3764, 0.3024], ["Ge", 0.1264, 0.6236, 0.3024], ["Ge", 0.3736, 0.8764, 0.3024], ["Ge", 0.6264, 0.1236, 0.3024], ["Ge", 0.8736, 0.3764, 0.3024], ["Ge", 0.6264, 0.6236, 0.3024], ["Ge", 0.8736, 0.8764, 0.3024], ["Ge", 0.0014, 0.9986, 0.2583], ["Ge", 0.2486, 0.2514, 0.2583], ["Ge", 0.0014, 0.4986, 0.2583], ["Ge", 0.2486, 0.7514, 0.2583], ["Ge", 0.5014, 0.9986, 0.2583], ["Ge", 0.7486, 0.2514, 0.2583], ["Ge", 0.5014, 0.4986, 0.2583], ["Ge", 0.7486, 0.7514, 0.2583], ["Ge", 0.3736, 0.1236, 0.2151], ["Ge", 0.3736, 0.6236, 0.2151], ["Ge", 0.8736, 0.1236, 0.2151], ["Ge", 0.8736, 0.6236, 0.2151], ["Si", 0.1264, 0.3764, 0.2151], ["Si", 0.1264, 0.8764, 0.2151], ["Si", 0.6264, 0.3764, 0.2151], ["Si", 0.6264, 0.8764, 0.2151], ["Si", 0.2486, 0.9986, 0.1728], ["Si", 0.2486, 0.4986, 0.1728], ["Si", 0.7486, 0.9986, 0.1728], ["Si", 0.7486, 0.4986, 0.1728], ["Ge", 0.0014, 0.2514, 0.1728], ["Ge", 0.0014, 0.7514, 0.1728], ["Ge", 0.5014, 0.2514, 0.1728], ["Ge", 0.5014, 0.7514, 0.1728], ["Ge", 0.1264, 0.1236, 0.1296], ["Ge", 0.3736, 0.3764, 0.1296], ["Ge", 0.1264, 0.6236, 0.1296], ["Ge", 0.3736, 0.8764, 0.1296], ["Ge", 0.6264, 0.1236, 0.1296], ["Ge", 0.8736, 0.3764, 0.1296], ["Ge", 0.6264, 0.6236, 0.1296], ["Ge", 0.8736, 0.8764, 0.1296], ["Ge", 0.0005, 0.9976, 0.0843], ["Ge", 0.2505, 0.2516, 0.0851], ["Ge", 0.9989, 0.5015, 0.0871], ["Ge", 0.2484, 0.7523, 0.0869], ["Ge", 0.499, 0.9964, 0.0852], ["Ge", 0.7534, 0.2454, 0.0852], ["Ge", 0.5019, 0.4976, 0.0843], ["Ge", 0.7462, 0.7513, 0.0832], ["Ge", 0.3601, 0.1094, 0.0419], ["Ge", 0.3652, 0.6217, 0.043], ["Ge", 0.8751, 0.1187, 0.0385], ["Ge", 0.8707, 0.6173, 0.041], ["Si", 0.1281, 0.3848, 0.0451], ["Si", 0.1303, 0.8763, 0.0427], ["Si", 0.6265, 0.3665, 0.0423], ["Si", 0.62, 0.8761, 0.0388], ["Si", 0.2541, 0.9773, 0.9943], ["Si", 0.2217, 0.5233, 0.0003], ["Si", 0.724, 0.0187, 0.998], ["Si", 0.777, 0.4603, 0.0025], ["Ge", 0.9997, 0.2704, 0.0025], ["Ge", 0.0216, 0.7322, 0.0032], ["Ge", 0.5099, 0.2149, 0.0033], ["Ge", 0.461, 0.77, 0.9994], ["O", 0.904, 0.9515, 0.5925], ["O", 0.9801, 0.9807, 0.8261], ["O", 0.5949, 0.0495, 0.618], ["O", 0.1304, 0.6259, 0.9818], ["Al", 0.3747, 0.0655, 0.8248], ["O", 0.4339, 0.1188, 0.5391], ["O", 0.8715, 0.8382, 0.8837], ["O", 0.1437, 0.9764, 0.758], ["O", 0.1227, 0.647, 0.4473], ["O", 0.6044, 0.5928, 0.8902], ["O", 0.2366, 0.0125, 0.8446], ["La", 0.3009, 0.0373, 0.7139], ["La", 0.5649, 0.4752, 0.7289], ["O", 0.6269, 0.118, 0.9818], ["La", 0.7149, 0.3955, 0.6123], ["O", 0.3215, 0.1558, 0.7828], ["Al", 0.5558, 0.6148, 0.6352], ["La", 0.2299, 0.4729, 0.6182], ["O", 0.6233, 0.612, 0.5859], ["Al", 0.9253, 0.7003, 0.8629], ["O", 0.5787, 0.4728, 0.6566], ["La", 0.0511, 0.5048, 0.8009], ["O", 0.8796, 0.5769, 0.8938], ["O", 0.9441, 0.8007, 0.6677], ["Al", 0.7195, 0.6286, 0.7934], ["O", 0.1918, 0.0359, 0.9554], ["O", 0.0809, 0.6957, 0.8562], ["O", 0.2856, 0.2865, 0.4766], ["O", 0.6691, 0.2721, 0.5489], ["O", 0.9563, 0.1672, 0.7437], ["O", 0.1616, 0.0704, 0.5791], ["O", 0.0432, 0.4547, 0.483], ["O", 0.6062, 0.6534, 0.4404], ["O", 0.9313, 0.6956, 0.5672], ["O", 0.4449, 0.2567, 0.9561], ["O", 0.7769, 0.9644, 0.9558], ["O", 0.6521, 0.2744, 0.7263], ["La", 0.8035, 0.2839, 0.7781], ["La", 0.0968, 0.15, 0.8053], ["La", 0.6484, 0.1351, 0.8948], ["O", 0.9406, 0.34, 0.8261], ["La", 0.9198, 0.6065, 0.6987], ["O", 0.6699, 0.4775, 0.7979], ["O", 0.1216, 0.515, 0.6799], ["Al", 0.7423, 0.5888, 0.9158], ["O", 0.1627, 0.3496, 0.7739], ["O", 0.87, 0.537, 0.6303], ["O", 0.3841, 0.4367, 0.8857], ["O", 0.4927, 0.4957, 0.4832], ["La", 0.9401, 0.3409, 0.8965], ["La", 0.9464, 0.1458, 0.6031], ["O", 0.6127, 0.7481, 0.8022], ["O", 0.8042, 0.2257, 0.6455], ["O", 0.8797, 0.3704, 0.9861], ["O", 0.6926, 0.8551, 0.5524], ["La", 0.5166, 0.3733, 0.8365], ["La", 0.4538, 0.3198, 0.5203], ["La", 0.5843, 0.7017, 0.5199], ["Al", 0.3043, 0.297, 0.759], ["Al", 0.9321, 0.5439, 0.5787], ["Al", 0.5734, 0.7385, 0.9105], ["La", 0.2528, 0.6728, 0.7057], ["O", 0.7301, 0.637, 0.7384], ["O", 0.117, 0.6762, 0.76], ["O", 0.8559, 0.6754, 0.8151], ["Al", 0.4556, 0.9967, 0.6347], ["O", 0.3874, 0.8898, 0.602], ["O", 0.0675, 0.259, 0.9544], ["O", 0.3549, 0.724, 0.8442], ["O", 0.9422, 0.9728, 0.4676], ["Al", 0.2017, 0.1404, 0.6257], ["O", 0.8299, 0.4533, 0.5523], ["O", 0.1331, 0.2822, 0.6231], ["O", 0.5596, 0.8561, 0.877], ["O", 0.2044, 0.6906, 0.6007], ["O", 0.5128, 0.9347, 0.4866], ["Al", 0.8313, 0.8318, 0.9356], ["La", 0.6214, 0.0546, 0.5468], ["La", 0.9834, 0.9648, 0.7162], ["O", 0.4023, 0.6332, 0.6335], ["O", 0.3015, 0.3922, 0.5568], ["La", 0.6755, 0.1127, 0.6881], ["O", 0.2763, 0.8122, 0.4731], ["La", 0.9097, 0.8625, 0.5228], ["O", 0.9338, 0.4403, 0.7419], ["O", 0.4474, 0.6563, 0.7271], ["O", 0.7656, 0.9593, 0.736], ["O", 0.9685, 0.8025, 0.9584], ["La", 0.0681, 0.3113, 0.7022], ["O", 0.7782, 0.7528, 0.4802], ["O", 0.7843, 0.3261, 0.4712], ["O", 0.091, 0.0756, 0.6621], ["O", 0.7198, 0.1237, 0.8248], ["O", 0.3422, 0.1024, 0.6426], ["O", 0.0968, 0.1942, 0.8763], ["La", 0.5894, 0.8038, 0.7262], ["O", 0.4551, 0.1659, 0.8568], ["La", 0.1782, 0.657, 0.5256], ["O", 0.3809, 0.7201, 0.5441], ["La", 0.1203, 0.3133, 0.527], ["O", 0.8594, 0.1482, 0.9032], ["La", 0.7789, 0.779, 0.6134], ["O", 0.3588, 0.8825, 0.9824], ["O", 0.4937, 0.9719, 0.6886], ["La", 0.3035, 0.9569, 0.5284], ["La", 0.2417, 0.6009, 0.8945], ["O", 0.4735, 0.6969, 0.9502], ["O", 0.6357, 0.3333, 0.8957], ["O", 0.0773, 0.4914, 0.5689], ["O", 0.2673, 0.2521, 0.7087], ["Al", 0.8047, 0.3216, 0.5242], ["La", 0.251, 0.273, 0.9134], ["O", 0.6327, 0.7299, 0.6606], ["La", 0.1852, 0.8349, 0.8118], ["O", 0.4201, 0.3915, 0.7712], ["Al", 0.4858, 0.8078, 0.831], ["O", 0.2867, 0.4676, 0.9606], ["O", 0.436, 0.9327, 0.8015], ["La", 0.0196, 0.0259, 0.9026], ["O", 0.9249, 0.2291, 0.539], ["O", 0.6246, 0.1358, 0.4573], ["O", 0.1331, 0.4422, 0.8813], ["O", 0.2153, 0.8576, 0.6819], ["O", 0.1232, 0.1326, 0.4506], ["O", 0.7142, 0.7332, 0.9378], ["Al", 0.3555, 0.7374, 0.5972], ["O", 0.1229, 0.8447, 0.54], ["La", 0.5085, 0.4529, 0.9413], ["La", 0.0997, 0.8651, 0.6175], ["La", 0.7847, 0.94, 0.8135], ["O", 0.7159, 0.5047, 0.9601]]}, "definitions": "The barrier for holes is the channel's valence edge less the insulator's, and that for electrons is the insulator's conduction edge less the channel's. By our own rule, the glass's valence edge passes over one filled level for every 20 anions, which in oxides usually puts it 0.2 to 0.7 eV under the highest, and with nitrogen can put it further. Its conduction edge passes over up to as many empty levels that are spread over fewer than ten atoms.", "run_times": ["r²SCAN and HSE06 on the channel's crystal in our DFT code (8 atoms): 227 s on 16 vCPUs (AMD EPYC).", "melt, quench and vibrations of the glass with PET-MAD, 6 runs (100 atoms): 1,392 to 1,941 s each on 4 vCPUs (AMD EPYC).", "r²SCAN relaxation of the glass in our DFT code, 6 runs (100 atoms): 110 to 1,092 s each on 16 vCPUs (AMD EPYC, Intel Xeon).", "levels of the glass in our DFT code, once with HSE06 and twice with dielectric-dependent PBE0, 6 runs (100 atoms): 223 to 820 s each on 16 vCPUs (AMD EPYC, Intel Xeon).", "melt and quench of the insulator on the channel with PET-MAD, 10 runs (219 atoms): 623 to 1,328 s each on 16 vCPUs (AMD EPYC, Intel Xeon).", "r²SCAN relaxation of the stack in our DFT code, 10 runs (219 atoms): 292 to 923 s each on 16 vCPUs (AMD EPYC, Intel Xeon)."]}